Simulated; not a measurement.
{"formula": "SrGa2SiO6", "space_group": "C2/c", "property": "point defect", "of": {"defect": "O vacancy", "site": ["O", "8f", 0.1717, 0.4245, 0.4202]}, "method": {"name": "r²SCAN supercell at one k-point, searched from several starting structures in PBEsol, corrected for its size, and set against HSE06's band edges", "program": "VASP 6.6.1, with our DFT code for the band edges and the permittivity, and pydefect 0.10.1 for the correction", "known_error": "Seven anion vacancies' levels were 0.6 eV from measured ones on average; formation energies were 0.5 eV off for Schottky and Frenkel pairs, nearly all in halides, and a like calculation of neutral oxygen vacancies was 0.8 eV off."}, "notes": ["Only the nearest neighbours are listed, so longer bonds may be left out.", "The remaining notes are on the crystal's structure and ground state.", "The gap in r²SCAN is typically 20 to 30% too narrow, by our tests."], "caution": "Some of these results are doubtful; see the notes after them.", "structure": {"cell": {"a": 10.844, "b": 9.171, "c": 6.293, "beta": 119.79}, "sites": [["Sr", "4e", 0, 0.1854, 0.25], ["Ga", "8f", 0.2015, 0.4411, 0.1553], ["Si", "4e", 0, 0.8126, 0.25], ["O", "8f", 0.0969, 0.2784, 0.9961], ["O", "8f", 0.1022, 0.0854, 0.691], ["O", "8f", 0.1717, 0.4245, 0.4202]], "relaxed_in": "r²SCAN", "starting_structure": "a calculated one from the Alexandria database"}, "values": {"stable_charges": null, "transition_levels": null, "formation_energy_with_fermi_level_at_valence_band_top_eV": null, "formation_energy_with_fermi_level_in_mid_gap_eV": null}, "ground_state": {"method": "r²SCAN", "program": "our DFT code", "energy_above_hull_meV_per_atom": 60, "magnetic_order": "none"}, "notes_on_the_results": {"notes": ["Charges from +2 to −2 were calculated, in a supercell of 80 atoms whose images lie 10.8 Å apart. There, at one mean-value k-point, away from Γ, VASP relaxed 16 defect structures with PBEsol, and then, with r²SCAN, the best at each charge that the defect held. A relaxation stops, often at its first step in the second functional, once it is predicted to gain under 4 meV more in the first or 8 meV in the second, and that gain is counted. One that runs out of steps may have up to 50 meV left. The size correction (after Kumagai and Oba) uses a static permittivity of 6.7 to 12.7 by axis. Of two sites it is on the one that is lowest at a charge of +2, by 1.78 eV in PBEsol. Its other charges were started only there, and on another site its levels may differ.", "The band edges are HSE06's, by our DFT code, 4.8 eV apart. Aligned by the mean electrostatic potential, HSE06's valence-band top lies 0.82 eV below r²SCAN's, and its conduction-band bottom 0.38 eV above r²SCAN's, whose gap is 3.62 eV with the supercell's settings. Unless it is said below, a deep level stays put while those edges move, so its depth changes by that edge's shift.", "The defect's levels aren't settled, since the perfect crystal itself gains by the distortion that the defect sets off.", "What follows is what came out all the same, and none of it is settled. Started from the distortion around one of the defect's states, the perfect supercell falls by 0.17 eV in PBEsol, and each state's energy may hold a gain of that kind. As the Fermi level rises through the gap, the defect's charge goes from +2 to 0, then −1, then −2. (+2/0) lies 2.75 eV above the valence-band top and 2.07 eV below the conduction-band bottom. It takes more than one electron at once (negative U), and there the charge +1 lies 0.42 eV higher. (0/−1) lies 4.45 eV above the valence-band top and 0.38 eV below the conduction-band bottom. (−1/−2) lies 4.60 eV above the valence-band top and 0.22 eV below the conduction-band bottom.", "At a charge of +2, one Ga atom nearby moves 1.7 Å away from the site, and then has 4 O at 1.80 to 2.00 Å, while one other Ga atom moves 1.0 Å away from the site. At a charge of 0, its 2 nearest Ga (at first 1.83 to 1.86 Å away) move about 0.25 Å inwards. At a charge of −1, with one unpaired electron and 62% of the atoms' spin on two Ga, its 2 nearest Ga (at first 1.83 to 1.86 Å away) move by 0.1 to 0.3 Å inwards. At a charge of −2, one O atom nearby moves 1.0 Å away from the site, and then has 1 Ga at 1.77 Å and 2 Sr at 2.42 to 2.49 Å.", "Formation energy, not settled: 0.11 eV with the Fermi level in mid-gap (−4.72 eV at the valence-band top and 0.19 eV at the conduction-band bottom), under the conditions of growth that favour the defect most, with a chemical potential, counted from the element at 0 K, of −3.36 eV for O, in equilibrium with solid Ga₂O₃ from the Materials Project and solid GaO from our own calculations. Under the conditions that favour it least, it costs 2.26 eV more. Where the energy is below zero, the defect would form until it had moved the Fermi level. These energies put the crystal 60 meV per atom above its competing phases of other formulas, so it is taken as level with them, which narrows the chemical potentials' range or fixes them.", "At a charge of +1 the defect can capture an electron from the conduction-band bottom, which frees 2.50 eV. Its luminescence isn't settled, since its levels aren't, so these numbers are only for information. The atoms then move, by 11.5 amu^½ Å in mass-weighted distance, and give 2.06 eV to phonons, so the emission peaks at 0.44 eV. Of that relaxation, 0.39 eV is the correction for the cell's size, mostly for the ions' polarisation beyond it. The motion and its forces are only those within the cell. By the forces that set off that motion, the phonons' mean energy is 32 meV, and so the Huang–Rhys factor is 65. That makes the band 0.60 eV wide at half its height in the cold, and 0.81 eV at 300 K. The two states' parabolas cross 0.02 eV up, which is the classical barrier to capture without light. Any error in HSE06's gap passes into these energies. This capture is at the level (+1/0), 2.33 eV above the valence-band top and 2.50 eV below the conduction-band bottom. That isn't among the levels above, since the state at a charge of +1 misses being stable by 0.42 eV where it comes nearest. In that state, with one unpaired electron and 57% of the atoms' spin on one Ga, one Ga atom nearby moves 1.0 Å away from the site, and then has 4 O at 1.79 to 2.11 Å.", "At a charge of 0 at least one starting structure didn't settle, or rearranged the whole cell, and is left out. It didn't settle on every site, so a lower one may have been missed. That near the conduction-band bottom, and at so high a charge, (−1/−2) may not lie in the gap at all, given the error of the correction for the cell's size."]}, "run_times": {"this_property": ["Our DFT code, r²SCAN single point (20 atoms, 36 k-points): 10 s on 4 vCPUs (AMD EPYC).", "Our DFT code, HSE06 single point with band energies (20 atoms, 3×3×3 k-mesh, bands at 1 k-point): 42 s on 16 vCPUs (AMD EPYC).", "Our DFT code, r²SCAN single point with band energies (20 atoms, 75 k-points, bands at 4 k-points): 16 s on 4 vCPUs (Intel Xeon).", "Our DFT code, r²SCAN DFPT Γ-point phonons, permittivity and Born charges with their ground state (20 atoms, 36 k-points, further k-points of its own for the field's response): 44 s on 16 vCPUs (Intel Xeon).", "pydefect, finite-size charge corrections, 17 runs: 2 to 4 s each on 4 vCPUs (AMD EPYC), summing to 38 s.", "Its runs, timed or not, include those on the perfect crystal, and any on an element, but not those behind its hull of competing phases."]}}